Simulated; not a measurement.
{"formula": "CuInTe2", "space_group": "I-42d", "property": "sound speeds, the Debye temperature, and rough estimates of the thermal conductivity", "method": {"name": "Christoffel's equation for sound, starting from the crystal as relaxed in r²SCAN", "program": "VASP 6.6.1", "in_general": "The elastic constants, from strained cells in the ground state's own method, give the speeds and the Debye temperature. Cahill's model gives the conductivity of a glass, and Slack's formula a rough one for the crystal, with no scattering calculated and the anharmonicity guessed from Poisson's ratio. In our test on 51 measured crystals, with r²SCAN's elastic constants, Slack's was typically off by a factor of 2.6, either way. The ground state's own program gives the stresses. Our own scripts fit the elastic constants to them, and apply the published formulas."}, "structure": {"cell": {"a": 6.238, "c": 12.449}, "sites": [["Cu", "4a", 0, 0, 0], ["In", "4b", 0, 0, 0.5], ["Te", "8d", 0.2164, 0.25, 0.125]], "relaxed_in": "r²SCAN", "starting_structure": "a measured one from the Crystallography Open Database"}, "values": {"longitudinal_sound_speed_of_a_polycrystal_in_km/s": null, "shear_sound_speed_of_a_polycrystal_in_km/s": null, "Debye_mean_of_the_sound_speeds_in_km/s": null, "highest_sound_speed_in_any_direction_in_km/s": null, "lowest_sound_speed_in_any_direction_in_km/s": null, "acoustic_impedance_of_a_polycrystal_in_MRayl": null, "Debye_temperature_from_the_elastic_constants_in_K": null, "least_lattice_thermal_conductivity_at_300_K_by_Cahill's_model_in_W/(m_K)": null, "lattice_thermal_conductivity_at_300_K_by_Slack's_formula_in_W/(m_K)": null}, "notes_on_the_results": {"notes": ["Sound, from the elastic constants by VASP's r²SCAN: not settled. The different strains' stresses disagree too much to give reliable elastic constants."]}, "run_times": {"this_calculation": ["The learned potential PET-OMat, finite-difference Hessian to precondition DFT's relaxation, 4 runs (8 atoms): 9 to 10 s each on 4 vCPUs (Intel Xeon), summing to 39 s.", "VASP, r²SCAN relaxation in a fixed cell for the elastic constants, 4 runs (8 atoms, 11×11×11 k-mesh): from 14 min (2 steps) to 51 min (3 steps) on 32 vCPUs, summing to 1.8 h.", "Together these used 59 vCPU-hours."]}}